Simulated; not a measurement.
{"step": "H in the O vacancy → the vacancy + H on a nearby anion, in a cell of charge +1", "site": "a vacancy of O", "place": "1.7 Å into the amorphous InGa₃Zn₂O₈ from interface 2, amorphous InGa₃Zn₂O₈ over amorphous Al₂O₃", "stack": "amorphous Al₂O₃ on amorphous InGa₃Zn₂O₈", "series": ["the reactions of one O vacancy (at O109, a vacancy of O) in a stack of amorphous Al₂O₃ on amorphous InGa₃Zn₂O₈, by the reagent", "the step H in the O vacancy → the vacancy + H on a nearby anion, in a cell of charge +1, at the O vacancy of amorphous InGa₃Zn₂O₈ in a stack of amorphous Al₂O₃ on amorphous InGa₃Zn₂O₈, by its depth at interface 2, amorphous InGa₃Zn₂O₈ over amorphous Al₂O₃", "H in the O vacancy → the vacancy + H on a nearby anion, in a cell of charge +1, at the vacancy that O109 leaves in a stack of amorphous Al₂O₃ on amorphous InGa₃Zn₂O₈, and in stacks made from the same glass, by the channel's share of In among In and Ga"], "model": "The clean cell has 270 atoms and is 11.0 × 11.0 Å in the plane. It repeats 14 Å of amorphous InGa₃Zn₂O₈ and 11 Å of amorphous Al₂O₃, with no vacuum. The periodic stack has 14 Å of amorphous InGa₃Zn₂O₈ and 11 Å of amorphous Al₂O₃, with two abrupt interfaces and no hydrogen. Both glasses were melted and quenched together, with walls to keep their cations from mixing, on the learned potential NEP89, and then annealed on the learned potential PET-MAD, while a restraint kept the layers from polarising along the normal. This one was chosen from 8 that r²SCAN relaxed, by their energies, gaps, built-in fields and odd coordinations. It was quenched as InGaZnO₄, and Ga then replaced half of the In, evenly in depth and on the sites with fewer neighbours. r²SCAN aged it by keeping whichever of 1022 local disturbances lowered it, and relaxed its atoms and its period at a fixed area. The glass rearranged on that replacement, with atoms moving by up to 2.2 Å, so a site may have other neighbours than in the InGaZnO₄ stack. It is one model of many possible local structures.", "method": "Plane-wave PAW DFT in our DFT code, with waves that fade out about a cutoff of 510 eV and end at 561, the one k-point (¼, ¼, ¼) and 0.01 eV of Gaussian smearing. A model of springs sketched routes for this step, with its possible partners and the sides from which they meet. A learned potential followed those, and proposed 4 routes. The meta-GGA r²SCAN took a single point at each one's top, and relaxed the ends of each, with all atoms free in a fixed lattice. It ran a climbing-image nudged elastic band of five inner images on 3 of them, and the one with about the lowest top is given, with a preference for the named bonds and for low ends. The screened hybrid HSE06 then relaxed that route's ends and band again. The values in the double range-separated hybrid HISS are single points on HSE06's structures. A charge's periodic images are removed by this study's own solution of Komsa and Pasquarello's model for layered dielectrics. A band edge is the bulk's in the same functional, lined up by the potential in its layer. Every functional's start, top and end were solved with a search for lower electronic states. This is one step at one site of one model, and another mechanism can be lower. The energies have no vibrations, tunnelling or temperature.", "known_errors": "Against 10 measured activation energies of H₂'s reaction with dangling bonds and of the H's loss, with zero-point terms, HSE06 was 0.35 eV off on average (16% of their size). That missed our marks, but beat predicting no change between like cases. The others' mean misses were: HISS 0.36 eV (17%), r²SCAN 0.39 eV (18%). At the Si and Ge of a channel, its barriers counted from H₂ in the gas were on average 0.33 eV too low (21%), and its energies to free an H atom 0.48 eV too high (18%). Some of the measured barriers count from H₂ dissolved in the oxide, which could move that first error by 0.1 eV (6%) either way. Those are all in Si, SiGe, SiC or SiO₂, and no other material's, passivant's or step's energy was checked. In 162 cases drawn at random, a wider search from another seed found a top over 0.1 eV lower in r²SCAN for 11, by up to 1.05 eV (65% of its barrier). In 124 cases, VASP's r²SCAN barrier on the same structures differed by 0.01 eV on average (0.9%).", "notes": ["In HSE06 and r²SCAN the program warned that an end may lie above its minimum, which would make the barrier from it too low.", "In HSE06 and r²SCAN the path dips at least 0.06 eV under its end on that side of the top, so the barrier from that dip is higher.", "The two paths differ in whether Zn49–O80, Zn42–O195, Zn49–Zn55, Zn49–O88 and Ga32–O135 change, so some of the functionals' spread may come from that."], "conventions": "The reaction energy is the end's less the start's. Each is this route's own local minimum, with the reactants or the products side by side, and their lowest form can lie well under it. Atoms keep their numbers in the clean stack, but for added ones and the site's own H, which follow those, and z runs across the layers. Each near atom is given in one periodic image, so a bond may cross the cell's edge. An IAO charge is an atom's charge in our DFT code's intrinsic atomic orbitals. This thin cell's gap is wider than the bulk's, so it can hold a carrier on atoms that it would leave in a thick layer.", "bonds_in_HSE06": {"broken": ["Zn42–O248", "Zn49–O80", "Zn49–H271", "Zn55–H271", "O82–Al149"], "formed": ["Ga35–Zn49", "Zn42–O195", "Zn42–O256", "Zn49–Zn55", "Zn49–O88", "O80–H271", "O82–Al176"]}, "barrier_eV": {"HSE06": 1.75, "HISS": 1.93, "r²SCAN": 1.69}, "reverse_barrier_eV": {"HSE06": 1.59, "HISS": 1.63, "r²SCAN": 1.46}, "reaction_energy_eV": {"HSE06": 0.16, "HISS": 0.31, "r²SCAN": 0.23}, "agreement_of_the_functionals": {"spread_of_the_barrier": "0.24 eV, or 14% of HSE06's barrier", "all_give_the_reaction_energy_one_sign": true}, "paths": {"HSE06": {"distance_along_it_angstrom": [0.0, 1.26, 2.73, 3.63, 4.58, 5.31, 6.32], "uncorrected_energy_eV": [0.0, 0.31, 1.75, 0.39, 0.07, 0.16, 0.12], "lengths_angstrom": {"Ga35–Zn49": [2.95, 2.8, 2.6, 2.5, 2.53, 2.53, 2.53], "Zn42–O195": [2.7, 2.79, 2.84, 2.84, 2.82, 2.49, 2.28], "Zn42–O248": [2.05, 2.03, 2.02, 2.04, 2.03, 2.34, 3.49], "Zn42–O256": [3.38, 3.4, 3.47, 3.4, 3.35, 2.99, 2.14], "Zn49–Zn55": [3.07, 3.29, 3.14, 2.73, 2.61, 2.61, 2.63], "Zn49–O80": [2.11, 2.78, 2.88, 3.05, 3.02, 3.02, 3.03], "Zn49–O88": [2.5, 2.04, 2.0, 2.0, 2.05, 2.06, 2.05], "Zn49–H271": [1.7, 1.61, 1.7, 2.3, 2.83, 2.92, 2.92], "Zn55–H271": [1.78, 2.64, 3.83, 4.21, 4.75, 4.86, 4.88], "O80–H271": [2.96, 2.79, 1.44, 0.97, 0.98, 0.98, 0.99], "O82–Al149": [2.11, 2.12, 2.12, 2.13, 2.13, 2.5, 2.58], "O82–Al176": [2.54, 2.53, 2.52, 2.52, 2.52, 2.2, 2.13]}}, "r²SCAN": {"distance_along_it_angstrom": [0.0, 0.91, 1.75, 2.75, 3.8, 4.9, 6.05], "uncorrected_energy_eV": [0.0, 0.19, 0.69, 1.68, 0.3, 0.12, 0.19], "lengths_angstrom": {"Ga32–O135": [2.75, 2.65, 2.51, 2.24, 2.05, 2.09, 2.09], "Ga35–Zn49": [2.94, 2.8, 2.79, 2.59, 2.49, 2.51, 2.5], "Zn42–O248": [2.08, 2.05, 2.04, 2.03, 2.04, 2.17, 3.41], "Zn42–O256": [3.35, 3.35, 3.39, 3.41, 3.35, 3.08, 2.15], "Zn49–H271": [1.67, 1.64, 1.55, 1.66, 2.4, 2.93, 2.93], "Zn55–H271": [1.74, 2.24, 3.11, 3.76, 4.24, 4.83, 4.86], "O80–H271": [3.05, 2.95, 2.46, 1.47, 0.97, 0.99, 0.99], "O82–Al149": [2.09, 2.09, 2.09, 2.09, 2.11, 2.14, 2.55], "O82–Al176": [2.56, 2.55, 2.55, 2.55, 2.54, 2.51, 2.16]}}}, "hydrogen's_vibrations_in_r²SCAN": {"moving_atoms_with_all_others_held": ["H271"], "harmonic_modes_per_cm": {"start": [762, 1129, 1350], "top": ["1059i", 809, 1428], "end": [778, 1111, 3107]}, "zero_point_energy_to_add_eV": {"barrier": {"H": -0.062, "D": -0.044}, "reverse_barrier": {"H": -0.171, "D": -0.121}, "reaction_energy": {"H": 0.109, "D": 0.077}}}, "rates": {"about": "Estimates as (kT/h) exp(−barrier/kT), with any zero-point term above, and with no entropy or tunnelling. They are for atoms that already lie as at that end, so the supply of a reactant isn't in them. A barrier under 0.15 eV has none, nor has a path with no top between its ends, or an end that is held or that lies over a dip. The isotope ratio is from the harmonic partition functions of the modes above. An error of 0.1 eV is a factor of 18 at 125 °C, and of 6 at 400 °C.", "forward at 125 °C": {"log10_per_second": {"HSE06": -8.4, "HISS": -10.7, "r²SCAN": -7.7}, "spread_in_decades": 3.0, "rate_over_that_with_D_for_every_moving_H": 1.8}, "forward at 400 °C": {"log10_per_second": {"HSE06": 0.5, "HISS": -0.8, "r²SCAN": 1.0}, "spread_in_decades": 1.8, "rate_over_that_with_D_for_every_moving_H": 1.5}, "reverse at 125 °C": {"log10_per_second": {"HSE06": -5.0, "HISS": -5.5, "r²SCAN": -3.4}, "spread_in_decades": 2.1, "rate_over_that_with_D_for_every_moving_H": 4.4}, "reverse at 400 °C": {"log10_per_second": {"HSE06": 2.5, "HISS": 2.2, "r²SCAN": 3.5}, "spread_in_decades": 1.3, "rate_over_that_with_D_for_every_moving_H": 2.5}}, "electrons_in_HSE06": {"gap of amorphous InGa₃Zn₂O₈, eV": 2.86, "start": {"iao_charges": {"H271": -0.47, "Ga35": 1.0, "Zn49": 1.5, "Zn55": 1.51, "O80": -0.92}, "localised orbitals over the valence edge of amorphous InGa₃Zn₂O₈": [{"eV": 5.62, "spin": "both", "filling": 0.0, "largest_shares": {"H271": 0.06, "Zn49": 0.06, "Zn55": 0.05, "Ga35": 0.04}}]}, "top": {"iao_charges": {"H271": 0.0, "Ga35": 0.74, "Zn49": 1.36, "Zn55": 1.51, "O80": -0.81}, "localised orbitals over the valence edge of amorphous InGa₃Zn₂O₈": [{"eV": 1.13, "spin": "both", "filling": 1.0, "largest_shares": {"H271": 0.19, "O80": 0.17, "Zn49": 0.14, "O126": 0.11}}]}, "end": {"iao_charges": {"H271": 0.37, "Ga35": 0.44, "Zn49": 1.31, "Zn55": 1.41, "O80": -0.76}, "localised orbitals over the valence edge of amorphous InGa₃Zn₂O₈": [{"eV": 0.81, "spin": "both", "filling": 1.0, "largest_shares": {"Zn49": 0.18, "Ga35": 0.17, "O126": 0.17, "Zn55": 0.13}}]}}, "ends_in_HSE06": {"start": [{"atom": "H271", "bonds_angstrom": {"Zn49": 1.701, "Zn55": 1.775}, "bond_angles_degrees": [124.0]}, {"atom": "Ga35", "bonds_angstrom": {"O231": 1.824, "O126": 1.846, "O256": 1.863, "O91": 1.955}, "bond_angles_degrees": [87.5, 90.8, 97.6, 102.2, 111.7, 145.6]}, {"atom": "Zn49", "bonds_angstrom": {"H271": 1.701, "O94": 1.991, "O63": 2.012, "O80": 2.108}, "bond_angles_degrees": [80.5, 101.3, 108.4, 110.2, 114.7, 129.2]}, {"atom": "Zn55", "bonds_angstrom": {"H271": 1.775, "O120": 1.926, "O136": 1.937, "O116": 1.968}, "bond_angles_degrees": [97.2, 101.8, 104.0, 107.8, 116.5, 124.8]}, {"atom": "O80", "bonds_angstrom": {"Al148": 1.933, "Ga32": 1.962, "Zn49": 2.108, "In26": 2.213}, "bond_angles_degrees": [88.0, 95.4, 99.7, 105.9, 121.6, 130.8]}], "end": [{"atom": "H271", "bonds_angstrom": {"O80": 0.985}}, {"atom": "Ga35", "bonds_angstrom": {"O231": 1.864, "O126": 1.942, "O91": 2.081, "O256": 2.12, "Zn49": 2.529}}, {"atom": "Zn49", "bonds_angstrom": {"O88": 2.047, "O94": 2.087, "O63": 2.099, "Ga35": 2.529, "Zn55": 2.63}}, {"atom": "Zn55", "bonds_angstrom": {"O136": 1.954, "O120": 1.973, "O116": 2.033, "Zn49": 2.63}, "bond_angles_degrees": [76.5, 86.6, 97.0, 99.0, 114.1, 159.2]}, {"atom": "O80", "bonds_angstrom": {"H271": 0.985, "Ga32": 2.047, "Al148": 2.052, "In26": 2.241}, "bond_angles_degrees": [87.4, 95.1, 97.5, 106.5, 135.6, 142.7]}]}, "near_atoms_in_HSE06_angstrom": {"start": {"H271": [1.0, 1.48, -0.31], "O80": [-0.55, -1.01, -0.69], "Zn49": [-0.6, 0.99, -0.03], "Ga35": [1.8, 0.96, 1.68], "O256": [2.0, -0.6, 0.67], "Ga32": [1.35, -1.45, -0.92], "Al148": [-0.94, -0.36, -2.47], "O94": [-1.8, 1.13, -1.61], "O63": [-1.68, 1.07, 1.67], "O209": [0.9, -0.73, -2.6], "O87": [-1.09, -2.02, 2.11], "Ga20": [-2.34, -0.69, 2.03], "O126": [0.77, 2.46, 1.98], "O76": [-3.19, -0.99, 0.42], "In26": [-2.11, -2.58, -0.68], "Ga28": [-3.49, 0.3, -0.97], "O88": [-1.73, 3.22, -0.17], "O214": [-2.72, -1.06, -2.26], "O120": [0.05, 2.78, -2.58], "Zn55": [1.46, 2.91, -1.26], "Zn42": [0.35, -1.69, 3.41], "Al155": [-1.66, 2.99, -2.05], "Ga15": [-2.79, 2.62, 1.23], "O69": [-1.1, -3.61, -2.24], "O116": [0.91, 4.51, -0.25], "O195": [3.04, -1.56, 3.25], "O248": [-0.59, -1.66, 5.23], "Al176": [-0.78, -4.44, -8.89], "O82": [-1.21, -4.48, -11.4], "Al149": [-1.89, -4.72, 11.98]}, "top, those over 0.1 Å from the start": {"H271": [0.0, 0.0, 0.0], "O80": [-0.47, -1.16, -0.72], "Zn49": [-0.6, 1.58, 0.19], "Ga35": [1.52, 0.78, 1.46], "O256": [2.04, -0.81, 0.63], "Ga32": [1.45, -1.54, -0.98], "O63": [-1.85, 1.17, 1.81], "O126": [0.66, 2.48, 1.93], "Zn55": [1.57, 3.19, -1.41], "Zn42": [0.24, -1.7, 3.45], "Ga15": [-2.96, 2.64, 1.33]}, "end, those over 0.1 Å from the start": {"H271": [-0.64, -1.36, 0.29], "O80": [-0.5, -1.39, -0.68], "Zn49": [-0.45, 1.54, 0.09], "Ga35": [1.67, 1.14, 1.41], "O256": [1.86, -0.86, 0.75], "Ga32": [1.52, -1.58, -0.97], "O94": [-1.69, 1.03, -1.51], "O87": [-1.01, -1.94, 1.86], "O126": [0.72, 2.62, 2.23], "In26": [-2.27, -2.76, -0.8], "O120": [0.11, 2.69, -2.51], "Zn55": [1.53, 2.77, -1.14], "Zn42": [0.83, -1.61, 2.46], "Ga15": [-2.86, 2.59, 1.31], "O69": [-1.1, -3.74, -2.25], "O195": [2.99, -1.52, 3.17], "O248": [-0.73, -1.68, 5.58], "Al176": [-0.8, -4.45, -9.0], "O82": [-1.17, -4.51, -11.1], "Al149": [-1.99, -4.73, 11.81]}}, "other_routes_in_r²SCAN": ["Its top lies 0.02 eV under the given one's.", "Its top lies 0.13 eV over the given one's."], "run_times": ["r²SCAN relaxation in our DFT code (270 atoms): 85 s on 16 vCPUs (AMD EPYC).", "r²SCAN single point with a search for lower states in our DFT code, 4 runs (270 atoms): 137 to 202 s each on 16 vCPUs (AMD EPYC, Intel Xeon).", "sketches of the reaction's routes from a model of springs: 5 s on 2 vCPUs (AMD EPYC).", "searches for saddles and their ends with a learned potential, and not DFT (270 atoms): 40 s on one shared H100.", "r²SCAN single point in our DFT code, 4 runs (270 atoms): 41 to 111 s each on 16 vCPUs (AMD EPYC, Intel Xeon).", "r²SCAN relaxation of a reaction's end in our DFT code, 8 runs (270 atoms): 108 to 291 s each on 16 vCPUs (AMD EPYC, Intel Xeon).", "r²SCAN elastic band in our DFT code, 3 runs (270 atoms): 629 to 1,354 s each on 16 vCPUs (AMD EPYC).", "HSE06 relaxation in our DFT code (270 atoms): 25 s on one H200.", "HSE06 single point with a search for lower states in our DFT code (270 atoms): 588 s on 32 vCPUs (AMD EPYC).", "HSE06 relaxation of a reaction's end in our DFT code, 2 runs (270 atoms): 21 s each on one H200.", "HSE06 elastic band in our DFT code (270 atoms): 107 s on one H200.", "HSE06 single point with a search for lower states in our DFT code, 3 runs (270 atoms): 38 to 41 s each on one H200.", "HISS single point with a search for lower states in our DFT code, 3 runs (270 atoms): 58 to 66 s each on one H200.", "HISS single point with a search for lower states in our DFT code (270 atoms): 559 s on 32 vCPUs (AMD EPYC).", "r²SCAN displacements of hydrogen in our DFT code, 3 runs (270 atoms): 336 to 391 s each on 16 vCPUs (Intel Xeon)."]}